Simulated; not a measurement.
{"series": "H going under Al₃Ti(110)", "what_changes": "the coverage", "about": "These values are gathered from the members' own records, and the series may have further members that aren't given here. A pair of members is compared in the methods that have both. The methods disagree on it if two put it in opposite orders, each by more than any stated margin, and it's otherwise too close to tell if one is within that margin. Signs are counted likewise. A percentage is null where the mean size is within the margin. Agreement between methods doesn't show that they're right.", "quantities": [{"quantity": "the shallow state's energy over that on the face, in eV", "methods_and_checks": ["Plane-wave PAW DFT in VASP 6.6.1, with its usual datasets at 450 eV. rev-vdW-DF2 made the structures, from the proposals of the learned potential PET-MAD. RPBE, BEEF-vdW and r²SCAN+rVV10 are single points on those, with all lengths scaled to each one's own lattice. The face is an ideal one, in a small cell with no other defect, and energies are electronic unless they say otherwise. The shallow zone is the first 2 to 3 Å under the face, and the deep one the next as many. The values are for one atom going under, while any others stay on the face. Our check against measurements, mostly quoted ones, had only lone atoms in pure metals, with no halogen and only two on a lattice site. It added the interstitials' zero-point energies. For the deepest H's energy against the enthalpy of solution in the bulk, in 14 cases (H), rev-vdW-DF2 was off by a mean 0.11 eV (24% of their mean size), and by 21% in the changes between them, which met our mark. The first figure is 42% in RPBE, 52% in BEEF-vdW and 23% in r²SCAN+rVV10. For the face's state against the deepest, beside the enthalpy of segregation, in 15 cases (C, S, Si and H), rev-vdW-DF2 was off by a mean 0.29 eV (23% of their mean size), and by 56% in the changes between them, which missed our mark. The first figure is 25% in RPBE, 25% in BEEF-vdW and 30% in r²SCAN+rVV10. Those on a lattice site were off by 0.70 eV (50%) and 0.75 eV (79%), against measurements that we had marked beforehand as weak. For the barriers against measured ones, most of which are of diffusion in the bulk and were set beside the inner hop's, in 15 cases (C, H, N and O), rev-vdW-DF2 was off by a mean 0.24 eV (18% of their mean size), and by 34% in the changes between them, which missed our mark. The first figure is 17% in RPBE, 19% in BEEF-vdW and 19% in r²SCAN+rVV10."], "members": [{"member": "1.4 on each nm²", "rev-vdW-DF2": 0.25, "RPBE": 0.28, "BEEF-vdW": 0.32, "r²SCAN+rVV10": 0.29}, {"member": "10.0 on each nm²", "rev-vdW-DF2": 0.31, "RPBE": 0.32, "BEEF-vdW": 0.37, "r²SCAN+rVV10": 0.34}], "agreement": {"margin": 0.05, "all methods": {"on_each_member's_sign": {"agree": 2, "disagree": 0}, "on_each_pair's_order": {"agree": 0, "disagree": 0, "too_close_to_tell": 1}}, "RPBE against rev-vdW-DF2": {"on_each_member's_sign": {"agree": 2, "disagree": 0}, "on_each_pair's_order": {"agree": 0, "disagree": 0, "too_close_to_tell": 1}, "mean_difference": 0.02, "mean_absolute_difference_as_percent_of_the_mean_size": 7.1, "mean_absolute_difference_in_changes_between_members_as_percent_of_their_mean_size": 33.3}, "BEEF-vdW against rev-vdW-DF2": {"on_each_member's_sign": {"agree": 2, "disagree": 0}, "on_each_pair's_order": {"agree": 0, "disagree": 0, "too_close_to_tell": 1}, "mean_difference": 0.065, "mean_absolute_difference_as_percent_of_the_mean_size": 23.2, "mean_absolute_difference_in_changes_between_members_as_percent_of_their_mean_size": 16.7}, "r²SCAN+rVV10 against rev-vdW-DF2": {"on_each_member's_sign": {"agree": 2, "disagree": 0}, "on_each_pair's_order": {"agree": 0, "disagree": 0, "too_close_to_tell": 1}, "mean_difference": 0.035, "mean_absolute_difference_as_percent_of_the_mean_size": 12.5, "mean_absolute_difference_in_changes_between_members_as_percent_of_their_mean_size": 16.7}}}, {"quantity": "the deep state's energy over that on the face, in eV", "methods_and_checks": ["Plane-wave PAW DFT in VASP 6.6.1, with its usual datasets at 450 eV. rev-vdW-DF2 made the structures, from the proposals of the learned potential PET-MAD. RPBE, BEEF-vdW and r²SCAN+rVV10 are single points on those, with all lengths scaled to each one's own lattice. The face is an ideal one, in a small cell with no other defect, and energies are electronic unless they say otherwise. The shallow zone is the first 2 to 3 Å under the face, and the deep one the next as many. The values are for one atom going under, while any others stay on the face. Our check against measurements, mostly quoted ones, had only lone atoms in pure metals, with no halogen and only two on a lattice site. It added the interstitials' zero-point energies. For the deepest H's energy against the enthalpy of solution in the bulk, in 14 cases (H), rev-vdW-DF2 was off by a mean 0.11 eV (24% of their mean size), and by 21% in the changes between them, which met our mark. The first figure is 42% in RPBE, 52% in BEEF-vdW and 23% in r²SCAN+rVV10. For the face's state against the deepest, beside the enthalpy of segregation, in 15 cases (C, S, Si and H), rev-vdW-DF2 was off by a mean 0.29 eV (23% of their mean size), and by 56% in the changes between them, which missed our mark. The first figure is 25% in RPBE, 25% in BEEF-vdW and 30% in r²SCAN+rVV10. Those on a lattice site were off by 0.70 eV (50%) and 0.75 eV (79%), against measurements that we had marked beforehand as weak. For the barriers against measured ones, most of which are of diffusion in the bulk and were set beside the inner hop's, in 15 cases (C, H, N and O), rev-vdW-DF2 was off by a mean 0.24 eV (18% of their mean size), and by 34% in the changes between them, which missed our mark. The first figure is 17% in RPBE, 19% in BEEF-vdW and 19% in r²SCAN+rVV10."], "members": [{"member": "1.4 on each nm²", "rev-vdW-DF2": 0.23, "RPBE": 0.25, "BEEF-vdW": 0.28, "r²SCAN+rVV10": 0.25}, {"member": "10.0 on each nm²", "rev-vdW-DF2": 0.34, "RPBE": 0.36, "BEEF-vdW": 0.41, "r²SCAN+rVV10": 0.33}], "agreement": {"margin": 0.05, "all methods": {"on_each_member's_sign": {"agree": 2, "disagree": 0}, "on_each_pair's_order": {"agree": 1, "disagree": 0}}, "RPBE against rev-vdW-DF2": {"on_each_member's_sign": {"agree": 2, "disagree": 0}, "on_each_pair's_order": {"agree": 1, "disagree": 0}, "mean_difference": 0.02, "mean_absolute_difference_as_percent_of_the_mean_size": 7.0, "mean_absolute_difference_in_changes_between_members_as_percent_of_their_mean_size": 0.0}, "BEEF-vdW against rev-vdW-DF2": {"on_each_member's_sign": {"agree": 2, "disagree": 0}, "on_each_pair's_order": {"agree": 1, "disagree": 0}, "mean_difference": 0.06, "mean_absolute_difference_as_percent_of_the_mean_size": 21.1, "mean_absolute_difference_in_changes_between_members_as_percent_of_their_mean_size": 18.2}, "r²SCAN+rVV10 against rev-vdW-DF2": {"on_each_member's_sign": {"agree": 2, "disagree": 0}, "on_each_pair's_order": {"agree": 1, "disagree": 0}, "mean_difference": 0.005, "mean_absolute_difference_as_percent_of_the_mean_size": 5.3, "mean_absolute_difference_in_changes_between_members_as_percent_of_their_mean_size": 27.3}}}, {"quantity": "the barrier from the face to the shallow state, in eV", "methods_and_checks": ["Plane-wave PAW DFT in VASP 6.6.1, with its usual datasets at 450 eV. rev-vdW-DF2 made the structures, from the proposals of the learned potential PET-MAD. RPBE, BEEF-vdW and r²SCAN+rVV10 are single points on those, with all lengths scaled to each one's own lattice. The face is an ideal one, in a small cell with no other defect, and energies are electronic unless they say otherwise. The shallow zone is the first 2 to 3 Å under the face, and the deep one the next as many. The values are for one atom going under, while any others stay on the face. Our check against measurements, mostly quoted ones, had only lone atoms in pure metals, with no halogen and only two on a lattice site. It added the interstitials' zero-point energies. For the deepest H's energy against the enthalpy of solution in the bulk, in 14 cases (H), rev-vdW-DF2 was off by a mean 0.11 eV (24% of their mean size), and by 21% in the changes between them, which met our mark. The first figure is 42% in RPBE, 52% in BEEF-vdW and 23% in r²SCAN+rVV10. For the face's state against the deepest, beside the enthalpy of segregation, in 15 cases (C, S, Si and H), rev-vdW-DF2 was off by a mean 0.29 eV (23% of their mean size), and by 56% in the changes between them, which missed our mark. The first figure is 25% in RPBE, 25% in BEEF-vdW and 30% in r²SCAN+rVV10. Those on a lattice site were off by 0.70 eV (50%) and 0.75 eV (79%), against measurements that we had marked beforehand as weak. For the barriers against measured ones, most of which are of diffusion in the bulk and were set beside the inner hop's, in 15 cases (C, H, N and O), rev-vdW-DF2 was off by a mean 0.24 eV (18% of their mean size), and by 34% in the changes between them, which missed our mark. The first figure is 17% in RPBE, 19% in BEEF-vdW and 19% in r²SCAN+rVV10."], "members": [{"member": "1.4 on each nm²", "rev-vdW-DF2": 0.5, "RPBE": 0.51, "BEEF-vdW": 0.56, "r²SCAN+rVV10": 0.55}, {"member": "10.0 on each nm²", "rev-vdW-DF2": 0.42, "RPBE": 0.46, "BEEF-vdW": 0.48, "r²SCAN+rVV10": 0.47}], "agreement": {"margin": 0.05, "all methods": {"on_each_member's_sign": {"agree": 2, "disagree": 0}, "on_each_pair's_order": {"agree": 0, "disagree": 0, "too_close_to_tell": 1}}, "RPBE against rev-vdW-DF2": {"on_each_member's_sign": {"agree": 2, "disagree": 0}, "on_each_pair's_order": {"agree": 0, "disagree": 0, "too_close_to_tell": 1}, "mean_difference": 0.025, "mean_absolute_difference_as_percent_of_the_mean_size": 5.4, "mean_absolute_difference_in_changes_between_members_as_percent_of_their_mean_size": 37.5}, "BEEF-vdW against rev-vdW-DF2": {"on_each_member's_sign": {"agree": 2, "disagree": 0}, "on_each_pair's_order": {"agree": 1, "disagree": 0}, "mean_difference": 0.06, "mean_absolute_difference_as_percent_of_the_mean_size": 13.0, "mean_absolute_difference_in_changes_between_members_as_percent_of_their_mean_size": 0.0}, "r²SCAN+rVV10 against rev-vdW-DF2": {"on_each_member's_sign": {"agree": 2, "disagree": 0}, "on_each_pair's_order": {"agree": 1, "disagree": 0}, "mean_difference": 0.05, "mean_absolute_difference_as_percent_of_the_mean_size": 10.9, "mean_absolute_difference_in_changes_between_members_as_percent_of_their_mean_size": 0.0}}}]}